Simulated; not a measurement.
{"formula": "Rb2Be2Si2O7", "space_group": "Pnn2", "property": "surface energy and band edges", "of": {"face": "(0 2 1)", "terminations": ["Be, with O (out of SiO2) at 0.12 Å, half a plane of O at 0.37 Å, O at 0.62 Å, Si at 0.98 Å, RbO at 1.11 Å, Rb (out of RbO) at 1.32 Å and Be at 1.78 Å beneath it as cut", "O (out of RbO), with half a plane of O at 0.88 Å, SiO (out of SiO2) at 1.15 Å and Be at 1.41 Å beneath it as cut"]}, "method": {"name": "r²SCAN on a slab", "program": "dft"}, "notes": ["The cut isn't flat, but goes round some atoms.", "The cut breaks 18.8 Rb–O (2.86 to 3.48 Å), 2.0 Be–O (1.53 Å) and 1.0 Si–O (1.64 Å) bonds per nm², besides 3.0 Rb–O (3.56 Å) contacts, for the two new faces together.", "The slab's two sides differ, so its energy and stress are their means, and any pair of numbers is in the order of the terminations.", "The slab is bare and stoichiometric. A learned potential (PET-OMat) chose its cut.", "The remaining notes are on the crystal's structure and ground state.", "The gap in r²SCAN is typically 20 to 30% too narrow, by our tests."], "caution": "Some of these results are doubtful; see the notes after them.", "structure": {"cell": {"a": 5.146, "b": 8.307, "c": 8.917}, "sites": [["Rb", "2a", 0, 0, 0], ["Rb", "2b", 0, 0.5, 0.0518], ["Be", "4c", 0.0026, 0.257, 0.6869], ["Si", "4c", 0.0022, 0.1976, 0.3561], ["O", "2a", 0, 0, 0.3665], ["O", "4c", 0.0765, 0.2634, 0.5208], ["O", "4c", 0.215, 0.2461, 0.8064], ["O", "4c", 0.2166, 0.2499, 0.2334]], "relaxed_in": "r²SCAN", "starting_structure": "a calculated one from the Materials Project", "slab": {"atoms": 130, "thickness_A": 18.8, "surface_cell": {"a": 5.15, "b": 19.67, "gamma": 90.0}}}, "values": {"mean_surface_energy_J_per_m2": null, "ionisation_energy_eV": null, "electron_affinity_eV": null}, "ground_state": {"method": "r²SCAN", "program": "dft", "energy_above_hull_meV_per_atom": 2, "magnetic_order": "none"}, "notes_on_the_results": {"notes": ["As cut, the slab has an electric field inside, from a polar cut or from charge that passes between its sides, and it wasn't relaxed. Another termination of this face needn't have one. Such a field tilts a slab's levels, and makes its energy depend on its thickness. So its figures are unreliable, and none is given as a value."], "on_the_method": {"known_error": "None applies, since it gives no value."}}, "run_times": {"this_property": ["The learned potential PET-OMat, first guess at the structure, which DFT may not use (26 atoms): 10 s on 4 vCPUs (AMD EPYC).", "The learned potential PET-OMat, screening and relaxations of candidate slabs, 5 runs: from 3.8 min (at most 128 atoms, 1 face) to 16 min (at most 128 atoms, 13 faces) on 16 vCPUs, summing to 35 min.", "r²SCAN single point, 16 runs: from 16 s (52 atoms, 6 k-points, cell with vacuum) to 7.2 min (156 atoms, 30 k-points, cell with vacuum) on 16 vCPUs, summing to 34 min.", "r²SCAN single point, 4 runs: from 16 s (26 atoms, 36 k-points) to 33 s (52 atoms, 16 k-points) on 4 vCPUs (AMD EPYC), summing to 95 s.", "r²SCAN relaxation in a fixed cell, 5 runs (cell with vacuum): from 34 s (52 atoms, 8 k-points, 6 steps) to 1.8 min (104 atoms, 4 k-points, 13 steps) on 16 vCPUs (AMD EPYC), summing to 5.8 min.", "r²SCAN single point with band energies, 2 runs (cell with vacuum): 86 s (78 atoms, 12 k-points, bands at 29 k-points) and 1.8 min (104 atoms, 9 k-points, bands at 20 k-points) on 16 vCPUs (AMD EPYC).", "r²SCAN single point with band energies, 2 runs (26 atoms, bands at 1 k-point): 14 s (16 k-points) and 15 s (24 k-points) on 4 vCPUs (AMD EPYC).", "HSE06 single point with band energies (26 atoms, 16 k-points, bands at 1 k-point): 30 s on 16 vCPUs (AMD EPYC).", "HSE06 single point (52 atoms, 6 k-points, cell with vacuum): 63 s on 16 vCPUs (AMD EPYC).", "Together these used 21 vCPU-hours.", "These runs were for 6 cuts of its faces together."]}}